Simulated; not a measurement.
{"formula": "SrLaMgTaO6", "space_group": "Pc", "property": "point defect", "of": {"defect": "Y on Sr's site"}, "method": {"name": "HSE06 supercell at one k-point, with the atoms held where r²SCAN left them after a search in PBEsol, and corrected for its size", "program": "VASP 6.6.1, with our DFT code for the band gap and the permittivities, and pydefect 0.10.1 for the correction"}, "notes": ["Charges from +1 to −1 were calculated, in a supercell of 80 atoms whose images lie 11.3 Å apart. There, at one mean-value k-point, away from Γ, VASP relaxed eleven defect structures with PBEsol, and then, with r²SCAN, the best at each charge that the defect held. A relaxation stops, often at its first step in the second functional, once it is predicted to gain under 4 meV more in the first or 8 meV in the second, and that gain is counted. One that runs out of steps may have up to 50 meV left. The size correction (after Kumagai and Oba) uses a static permittivity of 23 to 25 by axis.", "Only the nearest neighbours are listed, so longer bonds may be left out.", "In such a compound of Ta, HSE06's gap may be too wide as well as too narrow, and the levels' depths err with it.", "The remaining notes are on the crystal's structure and ground state.", "In a wide-gap oxide of Ti, V, Nb, Ta, Mo or W, the gap in r²SCAN is typically 0 to 15% below the measured edge of absorption, by our tests."], "caution": "Some of these results are doubtful; see the notes after them.", "values": {"host_band_gap_eV": 5.8, "stable_charges": [1, 0], "further_charges_may_be_stable": true, "transition_levels": [{"charges": "+1/0", "above_valence_band_eV": 5.16, "below_conduction_band_eV": 0.64}]}, "structure": {"cell": {"a": 5.629, "b": 5.666, "c": 9.751, "beta": 125.24}, "sites": [["Sr", "2a", 0, 0.2248, 0], ["La", "2a", 0.4856, 0.2854, 0.4982], ["Mg", "2a", 0.2448, 0.248, 0.7501], ["Ta", "2a", 0.7448, 0.247, 0.2497], ["O", "2a", 0.0004, 0.4804, 0.7882], ["O", "2a", 0.068, 0.0427, 0.2914], ["O", "2a", 0.4407, 0.4652, 0.2169], ["O", "2a", 0.5013, 0.0345, 0.7092], ["O", "2a", 0.5651, 0.2691, 0.0067], ["O", "2a", 0.9074, 0.2355, 0.4943]], "relaxed_in": "r²SCAN", "starting_structure": "a calculated one from the Materials Project"}, "ground_state": {"method": "r²SCAN", "program": "our DFT code", "energy_above_hull_meV_per_atom": 0, "magnetic_order": "none"}, "notes_on_the_results": {"notes": ["VASP then ran HSE06 on three of the defect's structures and on the perfect cell, with the atoms held. Those are the states that were stable in r²SCAN or might become so, and the hybrid hasn't tested any other charge. The valence-band top is the perfect cell's highest level, moved by r²SCAN's step from its k-point to the true top, and the gap of 5.8 eV is HSE06's by our DFT code. These values leave out spin–orbit coupling, which narrows the ground state's gap by 0.04 eV.", "As the Fermi level rises through the gap, the defect's charge goes from +1 to 0. (+1/0) lies 5.16 eV above the valence-band top and 0.64 eV below the conduction-band bottom. No negative state was found to be stable in the gap (but no starting structure put a second electron into the first one's distortion).", "Counting from the valence-band top, the study from r²SCAN's energies, in the same gap, has (+1/0) at 4.83 eV. That study's energy at a charge of 0 isn't plain r²SCAN's, whose self-interaction tends to spread a carrier. The trapped electron's energy is taken from its orbital, as calculated in the same structure without that carrier.", "At a charge of +1, it has 8 O at 2.34 to 2.75 Å, where Sr had 8 O at 2.50 to 2.83 Å. At a charge of 0, with one unpaired electron and 74% of the atoms' spin on one Ta, it has 8 O at 2.31 to 2.76 Å, where Sr had 8 O at 2.50 to 2.83 Å.", "With self-interaction taken out, the study in r²SCAN traps an electron 0.97 eV from the conduction-band bottom, at a charge of 0. Methods can differ by half an eV or more on such a carrier, even on one structure.", "Much of the conduction-band bottom lies on La, whose 4f levels r²SCAN misplaces, so the defect's levels are less sure than usual. At a charge of −1 the extra electrons spread widely from each of the search's usual starting structures that settled in PBEsol, whose conduction band lies too low. So four distorted starting structures were relaxed again at a k-point where that band lies 0.05 eV higher. None gave a settled structure with those electrons localised in the gap. A DX centre isn't ruled out."], "on_the_method": {"known_error": "Twenty donors' levels were 0.13 eV from measured ones on average, but the eight deeper than 0.1 eV were 0.3 off and the worst 1.2."}}, "run_times": {"this_property": ["Our DFT code, r²SCAN single point (20 atoms, 36 k-points): 13 s on 4 vCPUs (Intel Xeon).", "Our DFT code, HSE06 single point with band energies (20 atoms, 24 k-points, bands at 2 k-points): 91 s on 16 vCPUs (AMD EPYC).", "Our DFT code, r²SCAN single point with band energies (20 atoms, 80 k-points, bands at 4 k-points): 25 s on 4 vCPUs (Intel Xeon).", "Our DFT code, r²SCAN DFPT Γ-point phonons, permittivity and Born charges with their ground state (20 atoms, 36 k-points, further k-points of its own for the field's response): 65 s on 16 vCPUs (AMD EPYC).", "pydefect, finite-size charge corrections, 20 runs: 2 to 4 s each on 4 vCPUs, summing to 45 s.", "Its runs, timed or not, include those on the perfect crystal, and the semilocal search for the defect's structures."]}}